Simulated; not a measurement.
{"formula": "TiCoRhIr", "space_group": "Pmmm", "property": "electric field gradients and quadrupole couplings", "method": {"name": "r²SCAN", "program": "dft", "known_error": "These runs use the DFT code's usual PAW data, as the ground state did."}, "notes": ["The gradients are for atoms at rest. Vzz is the tensor's principal value of largest size. A coupling is the size of eQVzz/h, for the isotope's tabulated quadrupole moment Q (Stone, IAEA, INDC(NDS)-0833, 2021).", "Spin–orbit coupling is left out, which can move the gradients at and beside Ir. In our tests it moved some heavy elements' by next to nothing, and Bi's in Bi₂Se₃ by over half.", "The gradients are those of the magnetic state, whose order, uneven filling of the orbitals or slight distortion can give a site a gradient or an asymmetry that the structure's symmetry forbids. Where it makes a site's atoms differ, the largest is given. An NQR line leaves out the hyperfine field of that order, which would split it.", "The remaining notes are on the crystal's structure and ground state.", "r²SCAN puts the magnetic metals Cr, Fe and Co too low in energy beside many of their compounds, so one that has been made can seem unstable, most of all where that element is among its competing phases.", "r²SCAN can give a metal moments that are too large, or that the real one lacks, and can choose the wrong order."], "caution": "Some of these results are doubtful; see the notes after them.", "structure": {"cell": {"a": 3.597, "b": 3.808, "c": 3.927}, "sites": [["Ti", "1a", 0, 0, 0], ["Co", "1g", 0, 0.5, 0.5], ["Rh", "1f", 0.5, 0.5, 0], ["Ir", "1d", 0.5, 0, 0.5]], "relaxed_in": "r²SCAN", "starting_structure": "a calculated one from the Alexandria database"}, "values": {"sites": {"Ti": {"Vzz_1e21_V_per_m2": 1.5, "asymmetry": 0.11, "isotope": "49Ti", "quadrupole_coupling_size_MHz": 8.97, "highest_NQR_line_MHz": 1.92}, "Co": {"Vzz_1e21_V_per_m2": 2.15, "asymmetry": 0.41, "isotope": "59Co", "quadrupole_coupling_size_MHz": 21.9, "highest_NQR_line_MHz": 4.61}, "Rh": {"Vzz_1e21_V_per_m2": -7.58, "asymmetry": 0.8}, "Ir": {"Vzz_1e21_V_per_m2": 9.92, "asymmetry": 0.76, "Vzz_axis": "along a", "isotope": "191Ir", "quadrupole_coupling_size_MHz": 196, "highest_NQR_line_MHz": 107}}}, "ground_state": {"method": "r²SCAN", "program": "dft", "energy_above_hull_meV_per_atom": 48, "magnetic_order": "antiferromagnetic"}, "notes_on_the_results": {"notes": ["By Löwdin's projections in the DFT code, Ir's d orbitals hold 8.02 electrons, and dxy + dx²−y² − (dxz + dyz)/2 − dz² is −0.04, with z along the axis of Vzz. These counts move charge from anions to cations, so they compare only between sites with like neighbours, and to about 0.03 electron. A positive imbalance makes Vzz more positive, but uneven p orbitals, which aren't counted, often outweigh it.", "The gradient at Ir is less sure than the known error says.", "At Ti, Co and Rh, a coarser mesh of k-points may change the gradient by up to a quarter, or by 0.04 × 10²¹ V/m² where it is small.", "Where the asymmetry is near 1, Vzz's sign and axis say little.", "The remaining notes are on the crystal's structure and ground state.", "Against the structure on which the magnetic orders were first compared, the lowest one's relaxation strains the crystal by up to 2.9%."]}, "run_times": {"this_property": ["r²SCAN single point with electric field gradients (8 atoms, 3,762 k-points, spin-polarised): 1.7 min on 16 vCPUs (Intel Xeon).", "r²SCAN single point with electric field gradients on a coarser k-mesh as a check (8 atoms, 1,716 k-points, spin-polarised): 63 s on 16 vCPUs (Intel Xeon).", "r²SCAN single point (8 atoms, 1,872 k-points, spin-polarised): 46 s on 16 vCPUs (AMD EPYC).", "Together these used 56 vCPU-minutes."]}}